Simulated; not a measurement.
{"property": "the formation energy and dipole of a step, from a vicinal face", "crystal": "hcp Co", "terrace": "(10-10)", "step": "the step along [-12-10]", "vicinal_face": "(30-31)", "PBEsol_sizes_ang": {"terraces' width": 11.88, "step's period": 2.45, "step's height": 2.13}, "series": ["The step along [-12-10] on Co(10-10), by the terraces' width", "The step along [-12-10] between (10-10) terraces, on the (30-31) faces of hcp crystals, by the crystal"], "method": "Plane-wave PAW DFT in VASP 6.6.1, in r²SCAN+rVV10, PBEsol, RPBE and LDA, with the dataset Co (made for PBE), a cutoff of 400 eV and 0.3 eV of first-order Methfessel–Paxton smearing, from which the energies are extrapolated to none. In rVV10, b is 11.95. PBEsol relaxed the atoms, keeping their symmetry, until no force passed 0.010 eV/Å, with rough real-space projectors and 24 k-points in the whole zone. Each method's energy is a single point on that structure, stretched to the method's own bulk lattice, on 135 k-points in PBEsol and as dense a mesh in the others. Each slab's energy includes a small correction for the truncation of its Ewald sum. The runs began ferromagnetic, with collinear spins. There is no spin–orbit, zero-point or thermal term. No reconstruction was tried, though some real faces and edges have one.", "definitions": "A vicinal face is a regular staircase of terraces and steps, each one layer high. The step's energy is the face's energy less that of its terraces, for each period or length of step, so it includes the steps' interaction at this spacing. The terraces' part is read from a straight line through the energies of relaxed flat slabs of 4 to 12 layers, whose single points have 1092 k-points, at as many Co atoms for the area projected on the terrace. That fit, and the mean that gives the terrace's work function, weight the thicker slabs more. A layer is a close pair of atomic planes, and the terrace ends in a whole pair. The edge can end at different rows of atoms, and 2 such endings are given, from the lowest in PBEsol up. The dipole is the fall in the work function from the flat terrace's, times the face's area for each period of step and the vacuum's permittivity, and is positive with its positive end outward. Each slab was cut from the bulk crystal with a centre of inversion, so that its two faces are alike, and no atom is held. Lengths are in Å, and atoms are listed from the outermost in. Neighbours are those within 2.92 Å as cut. An atom's move and the mean change in its distances to them are from the slab as cut. Its d centre is the mean energy of its filled d states, relative to the Fermi level. Its moment is that within its PAW sphere.", "known_errors": "This method missed our check against 13 measured step energies, some of which are free energies at high temperature. r²SCAN+rVV10's median error was 17% (PBEsol 11%, LDA 14%, RPBE 41%), within our mark of 20%, but only 61% of clearly different pairs came in the right order, where we asked for 80%. Its eight values on Cu, Ag, Pt and Pb were all within 20%, and two on TiN(100) within 31%. On Nb(110) it was five times the measured value, whose surface probably held oxygen. Its dipoles were 28% under the measured one on Cu(111), and 76% under on Pt(111). In PBEsol tests, steps' energies on Cu(111), Cu(100), Ru(0001), Mo(110) and Ir(111) stayed within ±1.5% in slabs 16 to 24 Å thick. Al's were up to 17% higher at 18 Å than at 24 Å with a denser k-mesh and wider smearing, and their dipoles were up to 3.5 times as large, or of the other sign. From 24 to 36 Å, four of Al's then stayed within ±3%, though their dipoles still moved by 10 to 28%. One on Ir(110) varied by ±9% from 18 to 30 Å, one on Pb(100) by ±10% from 18 to 24 Å, and one on Pb(111) by ±13% from 18 to 36 Å. On wide terraces of Cu and Ag, a k-mesh 1.7 times as dense each way moved them by 1 to 3%. Relaxing in each method moved those on Cu, Ru, Mo and TiN(100) by at most 0.5%. None of 13 steps found a lower structure when shaken in a cell twice as long. For cobalt, r²SCAN+rVV10 may be unreliable. Unlike PBEsol, RPBE and the LDA, it puts the fcc crystal below the hcp one in our runs, and its energies of steps on fcc Co(100) are 53 to 71% above PBEsol's.", "endings": [{"ending": "the first, in which the atom with fewest neighbours is Co, with 8", "step_energy_meV_per_period": {"r²SCAN+rVV10": 320, "PBEsol": 319, "RPBE": 268, "LDA": 334}, "step_energy_meV_per_ang": {"r²SCAN+rVV10": 129.6, "PBEsol": 129.8, "RPBE": 106.5, "LDA": 137.5}, "agreement": "The methods agree on its sign, and their range is 21% of their mean.", "changes_in_PBEsol's_energy_per_period_in_numerical_checks": {"a slab about 13 Å thick in place of 18": "-1 meV (0%)", "a k-mesh about 1.25 times as coarse each way": "+0 meV (0%)", "the two flat slabs of the nearest thicknesses in place of the line through all": "+3 meV (1%)"}, "vicinal_face's_surface_energy_J_per_m2": {"r²SCAN+rVV10": 2.806, "PBEsol": 2.824, "RPBE": 2.111, "LDA": 3.086}, "vicinal_face's_work_function_eV": {"r²SCAN+rVV10": 4.83, "PBEsol": 4.87, "RPBE": 4.53, "LDA": 5.16}, "step_dipole_debye_per_period": {"r²SCAN+rVV10": -0.016, "PBEsol": -0.022, "RPBE": -0.016, "LDA": -0.025}, "change_in_PBEsol's_dipole_on_the_thinner_slab": "-0.002 debye (9%)", "in_PBEsol": {"missing_neighbours_per_period_beyond_the_terraces'": 1.0, "estimate_from_the_terrace's_energy_and_square_roots_of_neighbour_counts_meV_per_period": 283, "fall_in_the_step's_energy_by_relaxation_meV_per_period": 10, "slab": {"face": "(30-31)", "atoms": {"Co": 50}, "thickness_in_the_terrace's_layers": 8.3, "cell_ang": [[2.454, 0.0, 0.0], [1.227, 12.071, 0.0], [0.0, 0.0, 29.1]], "upper_face's_atoms_that_lack_neighbours": ["Co at 1.23 3.52 22.99; 8 neighbours; moved by +0.00 +0.02 -0.10; bonds -1.3%; d centre -2.01 eV; 1.74 μB", "Co at 2.45 5.57 22.67; 8 neighbours; moved by +0.00 -0.01 -0.07; bonds -1.2%; d centre -2.04 eV; 1.77 μB", "Co at 2.45 11.69 22.32; 8 neighbours; moved by +0.00 +0.02 -0.08; bonds -1.2%; d centre -2.06 eV; 1.78 μB", "Co at 2.45 1.68 22.05; 10 neighbours; moved by +0.00 +0.00 +0.01; bonds -0.4%; d centre -2.13 eV; 1.66 μB", "Co at 2.45 7.77 21.71; 9 neighbours; moved by +0.00 -0.01 +0.01; bonds -0.3%; d centre -2.06 eV; 1.73 μB", "Co at 1.23 9.84 21.39; 10 neighbours; moved by +0.00 -0.01 +0.04; bonds +0.0%; d centre -2.08 eV; 1.65 μB"]}}}, {"ending": "the second, in which the atom with fewest neighbours is Co, with 6", "step_energy_meV_per_period": {"r²SCAN+rVV10": 637, "PBEsol": 686, "RPBE": 551, "LDA": 734}, "step_energy_meV_per_ang": {"r²SCAN+rVV10": 258.3, "PBEsol": 279.5, "RPBE": 219.0, "LDA": 301.9}, "agreement": "The methods agree on its sign, and their range is 28% of their mean.", "changes_in_PBEsol's_energy_per_period_in_numerical_checks": {"a slab about 13 Å thick in place of 18": "+0 meV (0%)", "a k-mesh about 1.25 times as coarse each way": "+1 meV (0%)", "the two flat slabs of the nearest thicknesses in place of the line through all": "+3 meV (0%)"}, "vicinal_face's_surface_energy_J_per_m2": {"r²SCAN+rVV10": 2.975, "PBEsol": 3.022, "RPBE": 2.256, "LDA": 3.307}, "vicinal_face's_work_function_eV": {"r²SCAN+rVV10": 4.51, "PBEsol": 4.55, "LDA": 4.86}, "step_dipole_debye_per_period": {"r²SCAN+rVV10": 0.237, "PBEsol": 0.224, "LDA": 0.205}, "left_out": "That work function and the dipole aren't given in RPBE, where the runs met their tolerance on the energy before the densities had settled enough for those.", "change_in_PBEsol's_dipole_on_the_thinner_slab": "-0.013 debye (6%)", "in_PBEsol": {"missing_neighbours_per_period_beyond_the_terraces'": 3.0, "estimate_from_the_terrace's_energy_and_square_roots_of_neighbour_counts_meV_per_period": 917, "fall_in_the_step's_energy_by_relaxation_meV_per_period": 131, "slab": {"face": "(30-31)", "atoms": {"Co": 50}, "thickness_in_the_terrace's_layers": 8.3, "cell_ang": [[2.454, 0.0, 0.0], [1.227, 12.071, 0.0], [0.0, 0.0, 29.8]], "upper_face's_atoms_that_lack_neighbours": ["Co at 1.23 5.42 23.59; 6 neighbours; moved by +0.00 -0.03 -0.20; bonds -3.2%; d centre -1.98 eV; 1.84 μB", "Co at 1.23 1.55 23.01; 8 neighbours; moved by +0.00 +0.00 -0.08; bonds -1.3%; d centre -2.07 eV; 1.78 μB", "Co at 2.45 3.60 22.75; 10 neighbours; moved by +0.00 -0.02 +0.00; bonds -0.7%; d centre -2.18 eV; 1.66 μB", "Co at 2.45 9.75 22.34; 8 neighbours; moved by +0.00 +0.03 -0.05; bonds -1.3%; d centre -2.06 eV; 1.77 μB", "Co at 1.23 11.79 22.06; 10 neighbours; moved by +0.00 -0.01 +0.01; bonds -0.5%; d centre -2.13 eV; 1.65 μB", "Co at 2.45 5.87 21.68; 11 neighbours; moved by +0.00 +0.04 -0.02; bonds -1.0%; d centre -2.28 eV; 1.59 μB", "Co at 1.23 7.90 21.40; 10 neighbours; moved by +0.00 +0.00 +0.05; bonds -0.2%; d centre -2.14 eV; 1.68 μB"]}}}], "terrace's_surface_energy_J_per_m2": {"r²SCAN+rVV10": 2.677, "PBEsol": 2.694, "RPBE": 2.004, "LDA": 2.948}, "terrace's_work_function_eV": {"r²SCAN+rVV10": 4.81, "PBEsol": 4.84, "RPBE": 4.51, "LDA": 5.13}, "bulk_lattices_ang": {"r²SCAN+rVV10": {"a": 2.465, "c": 4.004}, "PBEsol": {"a": 2.454, "c": 3.961}, "RPBE": {"a": 2.514, "c": 4.067}, "LDA": {"a": 2.43, "c": 3.918}}, "bulk_moments_muB": {"r²SCAN+rVV10": 1.8, "PBEsol": 1.59, "RPBE": 1.66, "LDA": 1.51}, "run_times": ["r²SCAN+rVV10 fit of a bulk lattice, in VASP (2 atoms): 2,502 s on 16 vCPUs (AMD EPYC).", "PBEsol fit of a bulk lattice, in VASP (2 atoms): 775 s on 16 vCPUs (AMD EPYC).", "RPBE fit of a bulk lattice, in VASP (2 atoms): 839 s on 16 vCPUs (AMD EPYC).", "LDA fit of a bulk lattice, in VASP (2 atoms): 757 s on 16 vCPUs (AMD EPYC).", "PBEsol relaxation of a slab, in VASP, 4 runs (36 to 50 atoms): 1,153 to 2,905 s each on 32 vCPUs (AMD EPYC).", "r²SCAN+rVV10 single point of a slab, in VASP, 3 runs (24 to 50 atoms): 11,987 to 30,586 s each on 32 vCPUs (AMD EPYC).", "PBEsol relaxation of a slab, in VASP, 9 runs (8 to 24 atoms): 483 to 14,269 s each on 16 vCPUs (AMD EPYC, Intel Xeon).", "r²SCAN+rVV10 single point of a slab, in VASP, 8 runs (8 to 22 atoms): 2,505 to 25,838 s each on 16 vCPUs (AMD EPYC, Intel Xeon).", "PBEsol relaxation of a slab, in VASP, which ended unfinished (22 atoms): 7,482 s on 16 vCPUs (AMD EPYC).", "single point of a slab in VASP, with no result as it passed its time limit: 36,004 s on 16 vCPUs (AMD EPYC).", "PBEsol single point of a slab, in VASP, 6 runs (36 to 50 atoms): 1,999 to 6,853 s each on 32 vCPUs (AMD EPYC).", "PBEsol single point of a slab, in VASP, 9 runs (8 to 24 atoms): 852 to 23,743 s each on 16 vCPUs (AMD EPYC, Intel Xeon).", "RPBE single point of a slab, in VASP, 2 runs (50 atoms): 5,137 to 5,522 s each on 32 vCPUs (AMD EPYC, Intel Xeon).", "RPBE single point of a slab, in VASP, 9 runs (8 to 24 atoms): 1,079 to 11,704 s each on 16 vCPUs (AMD EPYC, Intel Xeon).", "LDA single point of a slab, in VASP, 2 runs (50 atoms): 5,102 to 5,702 s each on 32 vCPUs (AMD EPYC).", "LDA single point of a slab, in VASP, 15 runs (8 to 24 atoms): 778 to 13,845 s each on 16 vCPUs (AMD EPYC, Intel Xeon)."]}